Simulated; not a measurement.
{"material": "amorphous SiO₂/largely crystalline HfO₂ with an oxide layer of 75% Ta and 25% V", "family": "dipole layers between amorphous silica and largely crystalline hafnia", "design": {"dopant": "Ta", "codopant": "V", "share": 25}, "added_cations_1e14_per_cm2": {"Ta": 5.44, "V": 1.81}, "method": "Learned potentials made this structure. NEP89 quenched the two films, and PET-MAD relaxed them, and then, with every mass set to 25 u, melted the middle of the stack at 5000 K, held it at 3200 K for 4.5 ps, cooled it to 1400 K in 9 ps and then to 100 K, and relaxed it. r²SCAN at 500 eV (PAW, Γ point, dipole correction) then relaxed it for up to 12 steps, towards 0.12 eV/Å. Atoms tagged 0 stayed where the potentials put them, and those tagged 2 moved as one body. The undoped stacks' and crystalline oxides' values were calculated beforehand in the DFT code, with the same PAW files. A threshold shift is the vacuum step of a blank, which is the same stack with a layer of HfO₂, less this stack's.", "check_against_measurements": "This method missed its check: for six elements, differences between mean shifts were 0.32 V off, where 0.25 was allowed and predicting no change gives 0.44. That supports a large change's direction, and not its size. The other quantities are unchecked. No measured shift was compared for V.", "limits": "There is no silicon channel, gate metal or fixed charge, and the layer was put at the interface by hand. The potentials have no explicit long-range electrostatics. PET-MAD's energies favour large dipoles more than r²SCAN's do, so it probably exaggerates differences between layers. The slab's free faces can set its gap. The melt's height is fixed by an assumed volume for each oxide, which the added thickness mostly repeats.", "note": "This is one small glass. Its step scatters from glass to glass by 0.6 to 1.2 V, depending on the layer, so only the mean of many is a prediction. A state's shares are as the DFT code divides it among the atoms, and another division would give other shares.", "zero_of_the_shifts": "The blank only adds HfO₂ to HfO₂, which should shift nothing, yet its vacuum step lies 0.26 ± 0.05 V from that of the stack with no layer, for an unknown cause. So the zero of these shifts is unsure by about that much, and those from the blank were mostly more negative than the measured ones. This layer's mean shift is negative from the blank and positive from the stack with no layer, so the calculation doesn't show which way it moves a threshold.", "threshold_shift_of_all_cells_V": {"mean": -0.199, "standard_error": 0.051, "cells": 126, "mean_from_the_stack_with_no_layer": 0.058}, "r2SCAN": {"vacuum_step_hafnia_less_silica_eV": -1.573, "slab_gap_eV": 2.078, "highest_filled_state_shares": {"Si": 0.01, "O": 0.96, "Hf": 0.02, "Ta": 0.02, "V": 0.0}, "lowest_empty_state_shares": {"Si": 0.0, "O": 0.22, "Hf": 0.03, "Ta": 0.01, "V": 0.74}, "threshold_shift_V": -0.34, "largest_force_left_eV_per_angstrom": 0.12, "dopants": {"Ta": {"effective_coordination_number": 4.68, "oxygen_bond_angstrom": 1.912, "share_of_its_oxygens_on_Si": 0.44, "share_of_its_oxygens_on_Hf": 0.41}, "V": {"effective_coordination_number": 3.89, "oxygen_bond_angstrom": 1.756, "share_of_its_oxygens_on_Si": 0.0, "share_of_its_oxygens_on_Hf": 0.7}}, "Si_O_Si_bridges": 41, "oxygens_on_one_Si": 14, "O_O_bonds": 0}, "structure_from_the_learned_potentials": {"cell_angstrom": [10.5, 10.5, 30.0], "elements": "Si Si O O O O Si Si O Si Si Si O O Si O O O O O Si Si Si O Si Si O O Si Si O Si O O O O O Si Si O O O O O O O O O O O Si O Si O O O Si O O O Si O O O O O O O O Si Si O O O O O O O O Hf Hf O Hf Hf O O Hf O O Hf Hf O O O Hf O O O O O O O Hf O O Hf Hf Hf Hf O O Hf Hf O O O Hf Hf O O O O O O Hf O O Hf Hf O O O O Hf O O Hf O O O Hf O Hf O O O Ta Ta O Ta O O O O O V O O O O Ta Ta O O O O Ta O O V O O", "tags": "0101000101110111110101010110000011101111000110111011010110100001100110101222221122222221122112121212111111122221122122211121221212122111112211111111111111111111111111111111", "positions_angstrom": [[0.085, 1.847, 6.406], [1.014, 8.074, 9.399], [5.733, 1.923, 9.069], [1.083, 0.863, 10.616], [9.48, 2.924, 5.775], [9.494, 8.159, 6.346], [8.336, 3.964, 6.402], [0.93, 6.926, 17.328], [6.788, 7.422, 6.117], [3.21, 3.444, 11.528], [6.851, 2.057, 10.194], [1.967, 10.193, 11.364], [6.843, 3.628, 5.828], [3.103, 5.04, 11.7], [4.582, 8.792, 11.161], [4.491, 5.838, 13.72], [5.98, 9.014, 11.949], [8.658, 1.296, 15.844], [8.656, 5.58, 6.298], [7.82, 10.414, 13.498], [0.212, 9.227, 6.698], [0.399, 2.154, 11.344], [4.4, 2.756, 8.674], [9.942, 1.741, 12.62], [8.275, 7.118, 6.778], [8.869, 7.026, 9.811], [1.282, 8.812, 10.812], [4.267, 8.167, 5.335], [3.259, 9.254, 6.085], [3.869, 7.798, 8.454], [1.657, 8.867, 5.974], [5.261, 3.991, 6.088], [6.836, 2.401, 13.654], [8.134, 5.75, 10.462], [7.878, 7.85, 13.359], [4.216, 2.88, 5.463], [4.394, 2.757, 12.414], [5.596, 1.704, 12.797], [6.802, 9.098, 13.372], [3.534, 3.18, 9.964], [1.594, 2.156, 5.857], [10.28, 0.24, 6.21], [2.362, 7.375, 8.881], [4.859, 8.16, 9.683], [3.75, 7.622, 11.934], [8.092, 7.309, 8.398], [8.274, 1.649, 9.546], [1.918, 0.028, 12.945], [6.868, 3.588, 10.706], [3.715, 9.208, 7.656], [6.936, 5.068, 11.289], [8.961, 8.112, 11.031], [5.203, 6.975, 6.014], [5.528, 5.833, 11.181], [8.313, 3.641, 7.983], [9.754, 6.238, 12.957], [9.319, 7.797, 12.601], [0.012, 2.103, 8.008], [10.444, 6.845, 9.452], [4.516, 6.73, 7.454], [3.172, 1.799, 6.134], [5.078, 5.465, 5.389], [3.427, 1.845, 7.745], [1.756, 2.84, 12.03], [10.162, 3.149, 10.26], [3.462, 0.288, 5.578], [4.916, 3.97, 7.701], [3.569, 10.068, 10.976], [6.364, 1.191, 11.449], [9.313, 2.744, 8.876], [4.243, 6.108, 12.145], [0.502, 9.185, 8.316], [6.259, 10.462, 18.685], [4.278, 4.31, 22.852], [1.801, 2.555, 24.61], [4.61, 6.06, 24.664], [9.86, 2.553, 24.664], [1.801, 6.058, 24.611], [2.044, 7.171, 18.521], [8.206, 5.786, 17.855], [3.167, 9.557, 23.137], [7.05, 9.559, 24.608], [5.755, 7.806, 24.238], [0.503, 4.302, 24.24], [4.277, 0.808, 22.853], [1.75, 7.808, 22.651], [0.502, 7.804, 24.238], [1.118, 5.427, 16.679], [4.802, 2.619, 17.559], [0.506, 0.803, 24.24], [8.418, 9.556, 23.137], [2.499, 3.721, 18.555], [8.547, 9.605, 17.536], [9.53, 0.805, 22.852], [1.983, 1.706, 14.443], [7.0, 7.804, 22.651], [2.902, 2.591, 21.012], [1.801, 9.555, 24.61], [6.021, 6.05, 21.048], [7.052, 6.059, 24.611], [5.54, 9.764, 20.91], [2.848, 9.585, 20.842], [6.341, 4.144, 20.655], [2.664, 6.042, 20.981], [2.583, 3.774, 14.461], [9.399, 8.674, 19.323], [1.762, 4.223, 20.557], [3.166, 6.06, 23.137], [5.752, 0.806, 24.239], [4.609, 9.556, 24.664], [7.048, 2.555, 24.609], [6.41, 7.913, 20.614], [1.533, 0.981, 20.362], [9.86, 6.054, 24.662], [1.75, 4.307, 22.654], [7.762, 7.391, 19.255], [8.417, 2.553, 23.138], [8.417, 6.054, 23.137], [4.607, 2.56, 24.665], [0.519, 9.844, 19.728], [6.322, 0.419, 16.252], [8.191, 9.521, 20.843], [9.528, 4.302, 22.853], [9.896, 7.068, 17.908], [3.167, 2.559, 23.137], [7.0, 0.806, 22.653], [0.206, 4.624, 19.459], [5.752, 4.308, 24.24], [9.37, 3.007, 19.578], [6.997, 4.308, 22.654], [9.15, 3.562, 14.312], [1.75, 0.809, 22.652], [9.528, 7.805, 22.85], [1.767, 7.835, 20.466], [4.207, 9.46, 17.186], [6.232, 5.875, 17.697], [6.933, 0.763, 20.439], [10.402, 7.41, 20.481], [4.278, 7.808, 22.85], [9.86, 9.554, 24.664], [4.383, 9.838, 19.119], [0.301, 2.526, 21.001], [4.438, 6.084, 18.315], [4.704, 7.802, 19.373], [10.418, 8.725, 13.276], [8.147, 1.501, 18.752], [8.593, 5.277, 14.099], [1.364, 8.932, 14.562], [7.195, 5.035, 12.893], [0.741, 3.575, 17.407], [0.893, 0.107, 15.192], [0.493, 2.029, 18.598], [3.472, 1.155, 15.484], [3.698, 5.948, 16.514], [5.494, 2.25, 20.18], [4.064, 2.697, 18.936], [4.618, 4.458, 19.528], [7.872, 4.53, 19.49], [3.183, 1.042, 19.031], [8.278, 5.909, 15.796], [8.518, 1.62, 14.017], [2.964, 5.547, 14.831], [5.051, 0.48, 13.617], [7.982, 2.538, 21.08], [3.241, 8.996, 14.67], [0.997, 8.129, 16.256], [4.616, 10.078, 15.43], [0.88, 2.621, 15.885], [1.8, 6.789, 14.182], [7.683, 0.504, 17.253], [5.922, 8.825, 14.677], [9.361, 3.932, 17.514]]}, "structure_after_r2SCAN": {"cell_angstrom": [10.5, 10.5, 30.0], "elements": "Si Si O O O O Si Si O Si Si Si O O Si O O O O O Si Si Si O Si Si O O Si Si O Si O O O O O Si Si O O O O O O O O O O O Si O Si O O O Si O O O Si O O O O O O O O Si Si O O O O O O O O Hf Hf O Hf Hf O O Hf O O Hf Hf O O O Hf O O O O O O O Hf O O Hf Hf Hf Hf O O Hf Hf O O O Hf Hf O O O O O O Hf O O Hf Hf O O O O Hf O O Hf O O O Hf O Hf O O O Ta Ta O Ta O O O O O V O O O O Ta Ta O O O O Ta O O V O O", "tags": "0101000101110111110101010110000011101111000110111011010110100001100110101222221122222221122112121212111111122221122122211121221212122111112211111111111111111111111111111111", "positions_angstrom": [[0.085, 1.847, 6.406], [1.002, 8.07, 9.396], [5.733, 1.923, 9.069], [0.99, 0.895, 10.566], [9.48, 2.924, 5.775], [9.494, 8.159, 6.346], [8.336, 3.964, 6.402], [0.518, 7.196, 17.213], [6.788, 7.422, 6.117], [3.206, 3.508, 11.496], [6.846, 2.103, 10.187], [1.886, 10.23, 11.307], [6.843, 3.628, 5.828], [3.01, 5.101, 11.609], [4.506, 8.876, 11.118], [4.306, 5.957, 13.658], [5.856, 9.146, 11.957], [8.413, 1.503, 15.919], [8.656, 5.58, 6.298], [7.715, 10.534, 13.559], [0.212, 9.227, 6.698], [0.371, 2.193, 11.323], [4.4, 2.756, 8.674], [10.002, 1.87, 12.683], [8.275, 7.118, 6.778], [8.83, 7.054, 9.819], [1.23, 8.828, 10.799], [4.267, 8.167, 5.335], [3.259, 9.254, 6.085], [3.869, 7.798, 8.454], [1.657, 8.867, 5.974], [5.261, 3.991, 6.088], [6.813, 2.501, 13.67], [8.083, 5.79, 10.474], [7.678, 7.987, 13.348], [4.216, 2.88, 5.463], [4.417, 2.93, 12.41], [5.582, 1.836, 12.794], [6.628, 9.264, 13.408], [3.532, 3.191, 9.951], [1.594, 2.156, 5.857], [10.28, 0.24, 6.21], [2.362, 7.375, 8.881], [4.856, 8.214, 9.669], [3.658, 7.695, 11.848], [8.092, 7.309, 8.398], [8.275, 1.667, 9.569], [1.797, 0.072, 12.878], [6.825, 3.651, 10.636], [3.715, 9.208, 7.656], [6.848, 5.12, 11.247], [8.811, 8.184, 10.988], [5.203, 6.975, 6.014], [5.432, 5.873, 11.121], [8.313, 3.641, 7.983], [9.565, 6.375, 12.958], [9.105, 7.914, 12.575], [0.012, 2.103, 8.008], [10.414, 6.862, 9.507], [4.516, 6.73, 7.454], [3.172, 1.799, 6.134], [5.078, 5.465, 5.389], [3.427, 1.845, 7.745], [1.774, 2.835, 11.985], [10.143, 3.202, 10.254], [3.462, 0.288, 5.578], [4.916, 3.97, 7.701], [3.484, 10.142, 10.907], [6.362, 1.288, 11.47], [9.313, 2.744, 8.876], [4.14, 6.181, 12.064], [0.502, 9.185, 8.316], [5.868, 10.717, 18.61], [3.811, 4.63, 22.745], [1.334, 2.874, 24.503], [4.143, 6.379, 24.557], [9.393, 2.872, 24.557], [1.334, 6.377, 24.504], [1.624, 7.45, 18.415], [7.79, 6.073, 17.762], [2.7, 9.876, 23.03], [6.583, 9.878, 24.501], [5.288, 8.125, 24.131], [0.036, 4.621, 24.132], [3.81, 1.127, 22.746], [1.283, 8.127, 22.544], [0.036, 8.123, 24.131], [0.668, 5.688, 16.579], [4.354, 2.897, 17.45], [0.039, 1.122, 24.133], [7.951, 9.875, 23.03], [2.068, 4.046, 18.475], [8.087, 9.785, 17.444], [9.063, 1.124, 22.745], [1.642, 1.97, 14.286], [6.533, 8.123, 22.544], [2.458, 2.908, 20.903], [1.334, 9.874, 24.503], [5.596, 6.357, 20.918], [6.585, 6.378, 24.504], [5.103, 10.084, 20.822], [2.411, 9.908, 20.743], [5.907, 4.447, 20.537], [2.224, 6.355, 20.882], [2.213, 4.032, 14.316], [8.975, 8.948, 19.237], [1.318, 4.547, 20.455], [2.699, 6.378, 23.03], [5.286, 1.125, 24.132], [4.142, 9.875, 24.557], [6.581, 2.874, 24.502], [5.973, 8.227, 20.499], [1.089, 1.291, 20.25], [9.394, 6.373, 24.555], [1.283, 4.626, 22.547], [7.363, 7.661, 19.195], [7.95, 2.872, 23.031], [7.95, 6.373, 23.03], [4.14, 2.879, 24.558], [0.099, 10.113, 19.638], [5.974, 0.757, 16.182], [7.763, 9.827, 20.751], [9.061, 4.621, 22.746], [9.485, 7.372, 17.789], [2.7, 2.878, 23.03], [6.533, 1.125, 22.546], [-0.25, 4.933, 19.379], [5.285, 4.627, 24.133], [8.948, 3.299, 19.481], [6.53, 4.627, 22.547], [9.052, 3.681, 14.294], [1.283, 1.128, 22.545], [9.061, 8.124, 22.743], [1.329, 8.155, 20.358], [3.854, 9.807, 17.101], [5.828, 6.244, 17.592], [6.508, 1.063, 20.354], [9.975, 7.686, 20.385], [3.812, 8.127, 22.743], [9.393, 9.873, 24.556], [3.96, 10.162, 19.028], [-0.152, 2.828, 20.926], [4.028, 6.402, 18.206], [4.27, 8.124, 19.273], [10.184, 8.906, 13.178], [7.772, 1.736, 18.696], [8.42, 5.374, 14.078], [1.109, 9.175, 14.446], [7.052, 5.08, 12.857], [0.351, 3.843, 17.316], [0.492, 0.365, 14.977], [0.102, 2.306, 18.547], [3.198, 1.363, 15.185], [3.294, 6.157, 16.417], [5.057, 2.548, 20.057], [3.631, 2.999, 18.839], [4.208, 4.767, 19.396], [7.426, 4.802, 19.352], [2.749, 1.36, 18.929], [7.933, 6.046, 15.715], [8.477, 1.704, 14.082], [2.7, 5.775, 14.684], [4.984, 0.597, 13.548], [7.527, 2.863, 20.978], [2.998, 9.142, 14.655], [0.644, 8.373, 16.118], [4.345, 10.292, 15.324], [0.663, 2.826, 15.861], [1.577, 7.041, 14.031], [7.3, 0.732, 17.22], [5.721, 9.007, 14.707], [8.966, 4.153, 17.42]]}, "run_times": ["melt and quench of 2 cells with the learned potential PET-MAD, 64 runs (172 atoms): 2,149 to 5,078 s each on 4 vCPUs (AMD EPYC, Intel Xeon).", "r²SCAN relaxation, 128 runs (172 atoms): 144 to 738 s each on 16 vCPUs (AMD EPYC, Intel Xeon).", "HSE06 single point, 4 runs (172 atoms): 580 to 1,245 s each on 16 vCPUs (AMD EPYC, Intel Xeon)."]}